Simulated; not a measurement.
{"material": "Ni in Ru", "family": "solutes and basal stacking faults in ruthenium and titanium", "design": {"metal": "Ru", "solute": "Ni"}, "subject": "A solute's effect on the basal stacking fault I₂ of an hcp metal", "method": "The DFT code: r²SCAN with PAW at 420 eV and Gaussian smearing of 0.2 eV, extrapolated to none. Periodic stacks of six basal layers of four atoms, with and without the intrinsic fault I₂, have their atoms relaxed in a fixed cell, on a mesh of 17×17×6 k-points in Ru and 15×15×6 in Ti. A solute's volume comes from the stress in a crystal of 96 atoms, which the learned potential PET-OMat (for Ru) or PET-MAD (for Ti) relaxes first. V, Cr, Mn, Fe and Co are given a starting spin. If that potential finds that a rattle lowers any stack with the solute, all four start from its rattled minima, on a coarser mesh.", "check_against_measurements": {"summary": "No measured slope was found for any hcp metal, so the checks are on others. Five solutes' slopes in Cu and Ag were off by 60% of their size, and the ratio between two pure fcc metals' faults by about 30%. A sixth slope, of Mg in Al (Kritzinger 1967), whose measured change is within its own error, was missed by 36 mJ/m² for each at.%. The one hcp metal with a measured fault, Co, came out with the wrong sign (−75 mJ/m², against 27, Korner 1983), and so isn't offered.", "properties": {"slope of the stacking-fault energy": {"bar": "unchecked", "least_change_taken_as_resolved": "20 mJ/m² per at.%"}}}, "limits": "All is at 0 K. The solute takes the place of a metal atom and lies at random, so it doesn't gather at the fault, and whether it would dissolve or precipitate isn't tested. Each solute has six images of itself two bond lengths away in its layer, with their spins parallel, and the slope is that between 0 and 4.2 at.%. A solute with spin starts from one state in each cell, and no lower one is sought.", "values": [{"property": "volume that one dissolved atom adds", "value": -2.39, "unit": "Å³"}, {"property": "stacking-fault energy of the pure metal", "value": 702.062, "unit": "mJ/m²"}, {"property": "slope of the stacking-fault energy", "value": -22.198, "unit": "mJ/m² per at.%"}], "report": "Ru is hcp here, with a = 2.704 Å, c = 4.262 Å and a bulk modulus of 339 GPa.\nIn the grain, Ni (in place of one Ru, 12 neighbours at 2.63–2.69 Å and the next at 3.78) changes the volume by -2.39 Å³, or -18% of one Ru atom's. The learned potential PET-OMat relaxed that cell, and r²SCAN relaxed it further.\nAt 0 K, the intrinsic stacking fault of pure Ru costs 702.1 mJ/m². With Ni as a quarter of the first, second or third layer from the fault, it costs 539.1, 623.3 or 666.3. Their mean, 609.6, stands for a random solution of 4.2 at.%, at that solution's own volume, so each at.% changes the fault's energy by -22.20 mJ/m².", "cells": [{"cell": "clean grain", "k_mesh": [5, 5, 5], "energy_eV": -565507.420461315, "stress_GPa": [[-0.1759, 0.0, -0.0], [0.0, -0.1759, -0.0], [-0.0, -0.0, -0.1115]], "total_site_moment_bohr_magnetons": 0.0, "start_made_by": "the ideal lattice", "start_angstrom": {"symbols": ["Ru", "Ru", "Ru", "Ru", "Ru", "Ru", "Ru", "Ru", "Ru", "Ru", "Ru", "Ru", "Ru", "Ru", "Ru", "Ru", "Ru", "Ru", "Ru", "Ru", "Ru", "Ru", "Ru", "Ru", "Ru", "Ru", "Ru", "Ru", "Ru", "Ru", "Ru", "Ru", "Ru", "Ru", "Ru", "Ru", "Ru", "Ru", "Ru", "Ru", "Ru", "Ru", "Ru", "Ru", "Ru", "Ru", "Ru", "Ru", "Ru", "Ru", "Ru", "Ru", "Ru", "Ru", "Ru", "Ru", "Ru", "Ru", "Ru", "Ru", "Ru", "Ru", "Ru", "Ru", "Ru", "Ru", "Ru", "Ru", "Ru", "Ru", "Ru", "Ru", "Ru", "Ru", "Ru", "Ru", "Ru", "Ru", "Ru", "Ru", "Ru", "Ru", "Ru", "Ru", "Ru", "Ru", "Ru", "Ru", "Ru", "Ru", "Ru", "Ru", "Ru", "Ru", "Ru", "Ru"], "cell": [[10.8148, 0.0, 0.0], [-5.4074, 9.365892, 0.0], [0.0, 0.0, 12.7848]], "positions": [[0.0, 0.0, 0.0], [0.0, 1.560982, 2.1308], [0.0, 0.0, 4.2616], [0.0, 1.560982, 6.3924], [0.0, 0.0, 8.5232], [0.0, 1.560982, 10.654], [-1.35185, 2.341473, 0.0], [-1.35185, 3.902455, 2.1308], [-1.35185, 2.341473, 4.2616], [-1.35185, 3.902455, 6.3924], [-1.35185, 2.341473, 8.5232], [-1.35185, 3.902455, 10.654], [-2.7037, 4.682946, 0.0], [-2.7037, 6.243928, 2.1308], [-2.7037, 4.682946, 4.2616], [-2.7037, 6.243928, 6.3924], [-2.7037, 4.682946, 8.5232], [-2.7037, 6.243928, 10.654], [-4.05555, 7.024419, 0.0], [-4.05555, 8.585401, 2.1308], [-4.05555, 7.024419, 4.2616], [-4.05555, 8.585401, 6.3924], [-4.05555, 7.024419, 8.5232], [-4.05555, 8.585401, 10.654], [2.7037, 0.0, 0.0], [2.7037, 1.560982, 2.1308], [2.7037, 0.0, 4.2616], [2.7037, 1.560982, 6.3924], [2.7037, 0.0, 8.5232], [2.7037, 1.560982, 10.654], [1.35185, 2.341473, 0.0], [1.35185, 3.902455, 2.1308], [1.35185, 2.341473, 4.2616], [1.35185, 3.902455, 6.3924], [1.35185, 2.341473, 8.5232], [1.35185, 3.902455, 10.654], [0.0, 4.682946, 0.0], [0.0, 6.243928, 2.1308], [0.0, 4.682946, 4.2616], [0.0, 6.243928, 6.3924], [0.0, 4.682946, 8.5232], [0.0, 6.243928, 10.654], [-1.35185, 7.024419, 0.0], [-1.35185, 8.585401, 2.1308], [-1.35185, 7.024419, 4.2616], [-1.35185, 8.585401, 6.3924], [-1.35185, 7.024419, 8.5232], [-1.35185, 8.585401, 10.654], [5.4074, 0.0, 0.0], [5.4074, 1.560982, 2.1308], [5.4074, 0.0, 4.2616], [5.4074, 1.560982, 6.3924], [5.4074, 0.0, 8.5232], [5.4074, 1.560982, 10.654], [4.05555, 2.341473, 0.0], [4.05555, 3.902455, 2.1308], [4.05555, 2.341473, 4.2616], [4.05555, 3.902455, 6.3924], [4.05555, 2.341473, 8.5232], [4.05555, 3.902455, 10.654], [2.7037, 4.682946, 0.0], [2.7037, 6.243928, 2.1308], [2.7037, 4.682946, 4.2616], [2.7037, 6.243928, 6.3924], [2.7037, 4.682946, 8.5232], [2.7037, 6.243928, 10.654], [1.35185, 7.024419, 0.0], [1.35185, 8.585401, 2.1308], [1.35185, 7.024419, 4.2616], [1.35185, 8.585401, 6.3924], [1.35185, 7.024419, 8.5232], [1.35185, 8.585401, 10.654], [8.1111, 0.0, 0.0], [8.1111, 1.560982, 2.1308], [8.1111, 0.0, 4.2616], [8.1111, 1.560982, 6.3924], [8.1111, 0.0, 8.5232], [8.1111, 1.560982, 10.654], [6.75925, 2.341473, 0.0], [6.75925, 3.902455, 2.1308], [6.75925, 2.341473, 4.2616], [6.75925, 3.902455, 6.3924], [6.75925, 2.341473, 8.5232], [6.75925, 3.902455, 10.654], [5.4074, 4.682946, 0.0], [5.4074, 6.243928, 2.1308], [5.4074, 4.682946, 4.2616], [5.4074, 6.243928, 6.3924], [5.4074, 4.682946, 8.5232], [5.4074, 6.243928, 10.654], [4.05555, 7.024419, 0.0], [4.05555, 8.585401, 2.1308], [4.05555, 7.024419, 4.2616], [4.05555, 8.585401, 6.3924], [4.05555, 7.024419, 8.5232], [4.05555, 8.585401, 10.654]]}, "relaxed_by_dft_angstrom": {"symbols": ["Ru", "Ru", "Ru", "Ru", "Ru", "Ru", "Ru", "Ru", "Ru", "Ru", "Ru", "Ru", "Ru", "Ru", "Ru", "Ru", "Ru", "Ru", "Ru", "Ru", "Ru", "Ru", "Ru", "Ru", "Ru", "Ru", "Ru", "Ru", "Ru", "Ru", "Ru", "Ru", "Ru", "Ru", "Ru", "Ru", "Ru", "Ru", "Ru", "Ru", "Ru", "Ru", "Ru", "Ru", "Ru", "Ru", "Ru", "Ru", "Ru", "Ru", "Ru", "Ru", "Ru", "Ru", "Ru", "Ru", "Ru", "Ru", "Ru", "Ru", "Ru", "Ru", "Ru", "Ru", "Ru", "Ru", "Ru", "Ru", "Ru", "Ru", "Ru", "Ru", "Ru", "Ru", "Ru", "Ru", "Ru", "Ru", "Ru", "Ru", "Ru", "Ru", "Ru", "Ru", "Ru", "Ru", "Ru", "Ru", "Ru", "Ru", "Ru", "Ru", "Ru", "Ru", "Ru", "Ru"], "cell": [[10.8148, 0.0, 0.0], [-5.4074, 9.365892, 0.0], [0.0, 0.0, 12.7848]], "positions": [[-0.0, -0.0, -0.0], [0.0, 1.560982, 2.1308], [-0.0, -0.0, 4.2616], [0.0, 1.560982, 6.3924], [-0.0, -0.0, 8.5232], [0.0, 1.560982, 10.654], [-1.35185, 2.341473, -0.0], [-1.35185, 3.902455, 2.1308], [-1.35185, 2.341473, 4.2616], [-1.35185, 3.902455, 6.3924], [-1.35185, 2.341473, 8.5232], [-1.35185, 3.902455, 10.654], [-2.7037, 4.682946, -0.0], [-2.7037, 6.243928, 2.1308], [-2.7037, 4.682946, 4.2616], [-2.7037, 6.243928, 6.3924], [-2.7037, 4.682946, 8.5232], [-2.7037, 6.243928, 10.654], [-4.05555, 7.024419, -0.0], [-4.05555, 8.585401, 2.1308], [-4.05555, 7.024419, 4.2616], [-4.05555, 8.585401, 6.3924], [-4.05555, 7.024419, 8.5232], [-4.05555, 8.585401, 10.654], [2.7037, -0.0, -0.0], [2.7037, 1.560982, 2.1308], [2.7037, -0.0, 4.2616], [2.7037, 1.560982, 6.3924], [2.7037, -0.0, 8.5232], [2.7037, 1.560982, 10.654], [1.35185, 2.341473, -0.0], [1.35185, 3.902455, 2.1308], [1.35185, 2.341473, 4.2616], [1.35185, 3.902455, 6.3924], [1.35185, 2.341473, 8.5232], [1.35185, 3.902455, 10.654], [-0.0, 4.682946, -0.0], [0.0, 6.243928, 2.1308], [-0.0, 4.682946, 4.2616], [0.0, 6.243928, 6.3924], [-0.0, 4.682946, 8.5232], [0.0, 6.243928, 10.654], [-1.35185, 7.024419, -0.0], [-1.35185, 8.585401, 2.1308], [-1.35185, 7.024419, 4.2616], [-1.35185, 8.585401, 6.3924], [-1.35185, 7.024419, 8.5232], [-1.35185, 8.585401, 10.654], [5.4074, -0.0, -0.0], [5.4074, 1.560982, 2.1308], [5.4074, -0.0, 4.2616], [5.4074, 1.560982, 6.3924], [5.4074, -0.0, 8.5232], [5.4074, 1.560982, 10.654], [4.05555, 2.341473, -0.0], [4.05555, 3.902455, 2.1308], [4.05555, 2.341473, 4.2616], [4.05555, 3.902455, 6.3924], [4.05555, 2.341473, 8.5232], [4.05555, 3.902455, 10.654], [2.7037, 4.682946, -0.0], [2.7037, 6.243928, 2.1308], [2.7037, 4.682946, 4.2616], [2.7037, 6.243928, 6.3924], [2.7037, 4.682946, 8.5232], [2.7037, 6.243928, 10.654], [1.35185, 7.024419, -0.0], [1.35185, 8.585401, 2.1308], [1.35185, 7.024419, 4.2616], [1.35185, 8.585401, 6.3924], [1.35185, 7.024419, 8.5232], [1.35185, 8.585401, 10.654], [8.1111, -0.0, -0.0], [8.1111, 1.560982, 2.1308], [8.1111, -0.0, 4.2616], [8.1111, 1.560982, 6.3924], [8.1111, -0.0, 8.5232], [8.1111, 1.560982, 10.654], [6.75925, 2.341473, -0.0], [6.75925, 3.902455, 2.1308], [6.75925, 2.341473, 4.2616], [6.75925, 3.902455, 6.3924], [6.75925, 2.341473, 8.5232], [6.75925, 3.902455, 10.654], [5.4074, 4.682946, -0.0], [5.4074, 6.243928, 2.1308], [5.4074, 4.682946, 4.2616], [5.4074, 6.243928, 6.3924], [5.4074, 4.682946, 8.5232], [5.4074, 6.243928, 10.654], [4.05555, 7.024419, -0.0], [4.05555, 8.585401, 2.1308], [4.05555, 7.024419, 4.2616], [4.05555, 8.585401, 6.3924], [4.05555, 7.024419, 8.5232], [4.05555, 8.585401, 10.654]]}}, {"cell": "grain with one Ni", "site": "in place of one Ru, 12 neighbours at 2.63–2.69 Å and the next at 3.78", "energy_from_the_grain_eV": 0.0, "k_mesh": [5, 5, 5], "energy_eV": -565461.474153891, "stress_GPa": [[0.4496, -0.0, -0.0], [-0.0, 0.4496, -0.0], [-0.0, -0.0, 0.5136]], "total_site_moment_bohr_magnetons": 0.0, "start_made_by": "relaxation in the learned potential PET-OMat", "start_angstrom": {"symbols": ["Ni", "Ru", "Ru", "Ru", "Ru", "Ru", "Ru", "Ru", "Ru", "Ru", "Ru", "Ru", "Ru", "Ru", "Ru", "Ru", "Ru", "Ru", "Ru", "Ru", "Ru", "Ru", "Ru", "Ru", "Ru", "Ru", "Ru", "Ru", "Ru", "Ru", "Ru", "Ru", "Ru", "Ru", "Ru", "Ru", "Ru", "Ru", "Ru", "Ru", "Ru", "Ru", "Ru", "Ru", "Ru", "Ru", "Ru", "Ru", "Ru", "Ru", "Ru", "Ru", "Ru", "Ru", "Ru", "Ru", "Ru", "Ru", "Ru", "Ru", "Ru", "Ru", "Ru", "Ru", "Ru", "Ru", "Ru", "Ru", "Ru", "Ru", "Ru", "Ru", "Ru", "Ru", "Ru", "Ru", "Ru", "Ru", "Ru", "Ru", "Ru", "Ru", "Ru", "Ru", "Ru", "Ru", "Ru", "Ru", "Ru", "Ru", "Ru", "Ru", "Ru", "Ru", "Ru", "Ru"], "cell": [[10.8148, 0.0, 0.0], [-5.4074, 9.365892, 0.0], [0.0, 0.0, 12.7848]], "positions": [[0.000944, 0.003896, 0.004883], [0.000944, 1.549029, 2.135277], [0.000944, 0.003896, 4.266141], [0.000944, 1.565084, 6.397283], [0.000944, 0.003896, 8.528426], [0.000944, 1.549029, 10.65929], [-1.349463, 2.340728, 0.004883], [-1.35104, 3.908411, 2.135051], [-1.348319, 2.344777, 4.262103], [-1.350677, 3.905641, 6.397283], [-1.348319, 2.344777, 8.532463], [-1.35104, 3.908411, 10.659515], [-2.702193, 4.687167, 0.004883], [-2.701039, 6.246678, 2.135051], [-2.702693, 4.686879, 4.266529], [-2.703257, 6.248378, 6.397283], [-2.702693, 4.686879, 8.528037], [-2.701039, 6.246678, 10.659515], [-4.057904, 7.031885, 0.004883], [-4.068332, 8.597222, 2.135277], [-4.053826, 7.030852, 4.262103], [-4.054428, 8.589195, 6.397283], [-4.053826, 7.030852, 8.532463], [-4.068332, 8.597222, 10.65929], [2.699903, 0.004968, 0.004883], [2.703212, 1.564052, 2.131323], [2.702837, 0.001952, 4.262103], [2.702874, 1.563856, 6.397283], [2.702837, 0.001952, 8.532463], [2.703212, 1.564052, 10.663243], [1.351351, 2.340728, 0.004883], [1.352928, 3.908411, 2.135051], [1.350207, 2.344777, 4.262103], [1.352565, 3.905641, 6.397283], [1.350207, 2.344777, 8.532463], [1.352928, 3.908411, 10.659515], [0.000944, 4.689886, 0.004883], [0.000944, 6.247824, 2.135945], [0.000944, 4.686945, 4.264745], [0.000944, 6.247824, 6.397283], [0.000944, 4.686945, 8.529822], [0.000944, 6.247824, 10.658621], [-1.34827, 7.026793, 0.004883], [-1.349055, 8.588384, 2.135051], [-1.350817, 7.028264, 4.264745], [-1.351636, 8.589454, 6.397283], [-1.350817, 7.028264, 8.529822], [-1.349055, 8.588384, 10.659515], [5.408344, 0.003246, 0.004883], [5.408344, 1.565135, 2.136872], [5.408344, 0.003824, 4.266529], [5.408344, 1.564499, 6.397283], [5.408344, 0.003824, 8.528037], [5.408344, 1.565135, 10.657694], [4.057187, 2.34577, 0.004883], [4.056716, 3.906223, 2.136872], [4.054798, 2.34439, 4.265544], [4.056165, 3.906541, 6.397283], [4.054798, 2.34439, 8.529022], [4.056716, 3.906223, 10.657694], [2.704081, 4.687167, 0.004883], [2.702927, 6.246678, 2.135051], [2.704581, 4.686879, 4.266529], [2.705145, 6.248378, 6.397283], [2.704581, 4.686879, 8.528037], [2.702927, 6.246678, 10.659515], [1.350158, 7.026793, 0.004883], [1.350943, 8.588384, 2.135051], [1.352705, 7.028264, 4.264745], [1.353524, 8.589454, 6.397283], [1.352705, 7.028264, 8.529822], [1.350943, 8.588384, 10.659515], [8.116785, 0.004968, 0.004883], [8.113476, 1.564052, 2.131323], [8.113851, 0.001952, 4.262103], [8.113814, 1.563856, 6.397283], [8.113851, 0.001952, 8.532463], [8.113476, 1.564052, 10.663243], [6.759501, 2.34577, 0.004883], [6.759972, 3.906223, 2.136872], [6.76189, 2.34439, 4.265544], [6.760523, 3.906541, 6.397283], [6.76189, 2.34439, 8.529022], [6.759972, 3.906223, 10.657694], [5.408344, 4.686042, 0.004883], [5.408344, 6.249478, 2.131323], [5.408344, 4.688801, 4.265544], [5.408344, 6.249869, 6.397283], [5.408344, 4.688801, 8.529022], [5.408344, 6.249478, 10.663243], [4.059792, 7.031885, 0.004883], [4.07022, 8.597222, 2.135277], [4.055714, 7.030852, 4.262103], [4.056316, 8.589195, 6.397283], [4.055714, 7.030852, 8.532463], [4.07022, 8.597222, 10.65929]]}, "relaxed_by_dft_angstrom": {"symbols": ["Ni", "Ru", "Ru", "Ru", "Ru", "Ru", "Ru", "Ru", "Ru", "Ru", "Ru", "Ru", "Ru", "Ru", "Ru", "Ru", "Ru", "Ru", "Ru", "Ru", "Ru", "Ru", "Ru", "Ru", "Ru", "Ru", "Ru", "Ru", "Ru", "Ru", "Ru", "Ru", "Ru", "Ru", "Ru", "Ru", "Ru", "Ru", "Ru", "Ru", "Ru", "Ru", "Ru", "Ru", "Ru", "Ru", "Ru", "Ru", "Ru", "Ru", "Ru", "Ru", "Ru", "Ru", "Ru", "Ru", "Ru", "Ru", "Ru", "Ru", "Ru", "Ru", "Ru", "Ru", "Ru", "Ru", "Ru", "Ru", "Ru", "Ru", "Ru", "Ru", "Ru", "Ru", "Ru", "Ru", "Ru", "Ru", "Ru", "Ru", "Ru", "Ru", "Ru", "Ru", "Ru", "Ru", "Ru", "Ru", "Ru", "Ru", "Ru", "Ru", "Ru", "Ru", "Ru", "Ru"], "cell": [[10.8148, 0.0, 0.0], [-5.4074, 9.365892, 0.0], [0.0, 0.0, 12.7848]], "positions": [[0.000944, 0.003896, 0.004883], [0.000944, 1.547072, 2.13364], [0.000944, 0.003896, 4.268832], [0.000944, 1.564408, 6.397283], [0.000944, 0.003896, 8.525734], [0.000944, 1.547072, 10.660927], [-1.345638, 2.337398, 0.004883], [-1.352242, 3.908427, 2.133541], [-1.346782, 2.344808, 4.260601], [-1.351125, 3.90403, 6.397283], [-1.346782, 2.344808, 8.533965], [-1.352242, 3.908427, 10.661025], [-2.704404, 4.685891, 0.004883], [-2.701627, 6.245629, 2.133541], [-2.70294, 4.686736, 4.266099], [-2.704876, 6.248795, 6.397283], [-2.70294, 4.686736, 8.528467], [-2.701627, 6.245629, 10.661025], [-4.058875, 7.036863, 0.004883], [-4.070027, 8.598201, 2.13364], [-4.05303, 7.032167, 4.260601], [-4.055013, 8.589532, 6.397283], [-4.05303, 7.032167, 8.533965], [-4.070027, 8.598201, 10.660927], [2.695107, 0.00332, 0.004883], [2.704387, 1.56473, 2.130768], [2.702096, 0.000606, 4.260601], [2.703382, 1.56415, 6.397283], [2.702096, 0.000606, 8.533965], [2.704387, 1.56473, 10.663798], [1.347526, 2.337398, 0.004883], [1.35413, 3.908427, 2.133541], [1.34867, 2.344808, 4.260601], [1.353013, 3.90403, 6.397283], [1.34867, 2.344808, 8.533965], [1.35413, 3.908427, 10.661025], [0.000944, 4.690553, 0.004883], [0.000944, 6.247824, 2.138396], [0.000944, 4.685719, 4.265216], [0.000944, 6.247824, 6.397283], [0.000944, 4.685719, 8.52935], [0.000944, 6.247824, 10.65617], [-1.347692, 7.02646, 0.004883], [-1.348441, 8.589417, 2.133541], [-1.351879, 7.028877, 4.265216], [-1.352807, 8.590648, 6.397283], [-1.351879, 7.028877, 8.52935], [-1.348441, 8.589417, 10.661025], [5.408344, 0.005799, 0.004883], [5.408344, 1.564929, 2.138184], [5.408344, 0.004109, 4.266099], [5.408344, 1.564763, 6.397283], [5.408344, 0.004109, 8.528467], [5.408344, 1.564929, 10.656383], [4.057402, 2.345894, 0.004883], [4.056538, 3.906326, 2.138184], [4.054257, 2.344078, 4.265124], [4.056394, 3.906409, 6.397283], [4.054257, 2.344078, 8.529442], [4.056538, 3.906326, 10.656383], [2.706292, 4.685891, 0.004883], [2.703515, 6.245629, 2.133541], [2.704828, 4.686736, 4.266099], [2.706764, 6.248795, 6.397283], [2.704828, 4.686736, 8.528467], [2.703515, 6.245629, 10.661025], [1.34958, 7.02646, 0.004883], [1.350329, 8.589417, 2.133541], [1.353767, 7.028877, 4.265216], [1.354695, 8.590648, 6.397283], [1.353767, 7.028877, 8.52935], [1.350329, 8.589417, 10.661025], [8.121581, 0.00332, 0.004883], [8.112301, 1.56473, 2.130768], [8.114592, 0.000606, 4.260601], [8.113306, 1.56415, 6.397283], [8.114592, 0.000606, 8.533965], [8.112301, 1.56473, 10.663798], [6.759286, 2.345894, 0.004883], [6.76015, 3.906326, 2.138184], [6.762431, 2.344078, 4.265124], [6.760294, 3.906409, 6.397283], [6.762431, 2.344078, 8.529442], [6.76015, 3.906326, 10.656383], [5.408344, 4.685794, 0.004883], [5.408344, 6.248122, 2.130768], [5.408344, 4.689425, 4.265124], [5.408344, 6.249282, 6.397283], [5.408344, 4.689425, 8.529442], [5.408344, 6.248122, 10.663798], [4.060763, 7.036863, 0.004883], [4.071915, 8.598201, 2.13364], [4.054918, 7.032167, 4.260601], [4.056901, 8.589532, 6.397283], [4.054918, 7.032167, 8.533965], [4.071915, 8.598201, 10.660927]]}}, {"cell": "close-packed stack, pure, with no fault", "k_mesh": [17, 17, 6], "energy_eV": -141376.86864928063, "stress_GPa": [[-0.0061, -0.0, -0.0], [-0.0, -0.0061, 0.0], [-0.0, 0.0, -0.0593]], "total_site_moment_bohr_magnetons": 0.0, "start_made_by": "the ideal lattice", "start_angstrom": {"symbols": ["Ru", "Ru", "Ru", "Ru", "Ru", "Ru", "Ru", "Ru", "Ru", "Ru", "Ru", "Ru", "Ru", "Ru", "Ru", "Ru", "Ru", "Ru", "Ru", "Ru", "Ru", "Ru", "Ru", "Ru"], "cell": [[5.408, 0.0, 0.0], [2.704, 4.683465, 0.0], [0.0, 0.0, 12.786]], "positions": [[0.0, 0.0, 0.0], [6.76, 3.902888, 2.131], [1.352, 2.341733, 0.0], [5.408, 1.561155, 2.131], [2.704, 0.0, 0.0], [4.056, 3.902888, 2.131], [4.056, 2.341733, 0.0], [2.704, 1.561155, 2.131], [0.0, 0.0, 4.262], [6.76, 3.902888, 6.393], [1.352, 2.341733, 4.262], [5.408, 1.561155, 6.393], [2.704, 0.0, 4.262], [4.056, 3.902888, 6.393], [4.056, 2.341733, 4.262], [2.704, 1.561155, 6.393], [0.0, 0.0, 8.524], [6.76, 3.902888, 10.655], [1.352, 2.341733, 8.524], [5.408, 1.561155, 10.655], [2.704, 0.0, 8.524], [4.056, 3.902888, 10.655], [4.056, 2.341733, 8.524], [2.704, 1.561155, 10.655]]}, "relaxed_by_dft_angstrom": {"symbols": ["Ru", "Ru", "Ru", "Ru", "Ru", "Ru", "Ru", "Ru", "Ru", "Ru", "Ru", "Ru", "Ru", "Ru", "Ru", "Ru", "Ru", "Ru", "Ru", "Ru", "Ru", "Ru", "Ru", "Ru"], "cell": [[5.408, 0.0, 0.0], [2.704, 4.683465, 0.0], [0.0, 0.0, 12.786]], "positions": [[-0.0, 0.0, -0.0], [6.76, 3.902888, 2.131], [1.352, 2.341733, -0.0], [5.408, 1.561155, 2.131], [2.704, 0.0, -0.0], [4.056, 3.902888, 2.131], [4.056, 2.341733, -0.0], [2.704, 1.561155, 2.131], [-0.0, 0.0, 4.262], [6.76, 3.902888, 6.393], [1.352, 2.341733, 4.262], [5.408, 1.561155, 6.393], [2.704, 0.0, 4.262], [4.056, 3.902888, 6.393], [4.056, 2.341733, 4.262], [2.704, 1.561155, 6.393], [-0.0, 0.0, 8.524], [6.76, 3.902888, 10.655], [1.352, 2.341733, 8.524], [5.408, 1.561155, 10.655], [2.704, 0.0, 8.524], [4.056, 3.902888, 10.655], [4.056, 2.341733, 8.524], [2.704, 1.561155, 10.655]]}}, {"cell": "close-packed stack, pure, with a fault", "k_mesh": [17, 17, 6], "energy_eV": -141375.7587891387, "stress_GPa": [[0.8181, -0.0008, 0.0001], [-0.0008, 0.8171, -0.0001], [0.0001, -0.0001, -4.6224]], "total_site_moment_bohr_magnetons": 0.0, "start_made_by": "the ideal lattice", "start_angstrom": {"symbols": ["Ru", "Ru", "Ru", "Ru", "Ru", "Ru", "Ru", "Ru", "Ru", "Ru", "Ru", "Ru", "Ru", "Ru", "Ru", "Ru", "Ru", "Ru", "Ru", "Ru", "Ru", "Ru", "Ru", "Ru"], "cell": [[5.408, 0.0, 0.0], [2.704, 4.683465, 0.0], [-1.352, 0.780578, 12.786]], "positions": [[0.0, 0.0, 0.0], [6.76, 3.902888, 2.131], [1.352, 2.341733, 0.0], [5.408, 1.561155, 2.131], [2.704, 0.0, 0.0], [4.056, 3.902888, 2.131], [4.056, 2.341733, 0.0], [2.704, 1.561155, 2.131], [2.704, 4.683465, 4.262], [1.352, 3.902888, 6.393], [1.352, 2.341733, 4.262], [0.0, 1.561155, 6.393], [5.408, 4.683465, 4.262], [4.056, 3.902888, 6.393], [4.056, 2.341733, 4.262], [2.704, 1.561155, 6.393], [2.704, 4.683465, 8.524], [1.352, 3.902888, 10.655], [1.352, 2.341733, 8.524], [0.0, 1.561155, 10.655], [5.408, 4.683465, 8.524], [4.056, 3.902888, 10.655], [4.056, 2.341733, 8.524], [2.704, 1.561155, 10.655]]}, "relaxed_by_dft_angstrom": {"symbols": ["Ru", "Ru", "Ru", "Ru", "Ru", "Ru", "Ru", "Ru", "Ru", "Ru", "Ru", "Ru", "Ru", "Ru", "Ru", "Ru", "Ru", "Ru", "Ru", "Ru", "Ru", "Ru", "Ru", "Ru"], "cell": [[5.408, 0.0, 0.0], [2.704, 4.683465, 0.0], [-1.352, 0.780578, 12.786]], "positions": [[3.4e-05, -2e-05, 0.042559], [6.760016, 3.902878, 2.158645], [1.352034, 2.341713, 0.042559], [5.408016, 1.561146, 2.158645], [2.704034, -2e-05, 0.042559], [4.056016, 3.902878, 2.158645], [4.056034, 2.341713, 0.042559], [2.704016, 1.561146, 2.158645], [2.704011, 4.683459, 4.260442], [1.351989, 3.902894, 6.394558], [1.352011, 2.341726, 4.260442], [-1.1e-05, 1.561162, 6.394558], [5.408011, 4.683459, 4.260442], [4.055989, 3.902894, 6.394558], [4.056011, 2.341726, 4.260442], [2.703989, 1.561162, 6.394558], [2.703984, 4.683475, 8.496355], [1.351966, 3.902908, 10.612441], [1.351984, 2.341742, 8.496355], [-3.4e-05, 1.561175, 10.612441], [5.407984, 4.683475, 8.496355], [4.055966, 3.902908, 10.612441], [4.055984, 2.341742, 8.496355], [2.703966, 1.561175, 10.612441]]}}, {"cell": "close-packed stack, one Ni, with no fault", "k_mesh": [17, 17, 6], "energy_eV": -141330.822121883, "stress_GPa": [[-0.2009, 0.0, 0.0], [0.0, -0.2009, 0.0], [0.0, 0.0, -0.1749]], "total_site_moment_bohr_magnetons": 0.0, "start_made_by": "the ideal lattice", "start_angstrom": {"symbols": ["Ni", "Ru", "Ru", "Ru", "Ru", "Ru", "Ru", "Ru", "Ru", "Ru", "Ru", "Ru", "Ru", "Ru", "Ru", "Ru", "Ru", "Ru", "Ru", "Ru", "Ru", "Ru", "Ru", "Ru"], "cell": [[5.394, 0.0, 0.0], [2.697, 4.671341, 0.0], [0.0, 0.0, 12.753]], "positions": [[0.0, 0.0, 0.0], [6.7425, 3.892784, 2.1255], [1.3485, 2.335671, 0.0], [5.394, 1.557114, 2.1255], [2.697, 0.0, 0.0], [4.0455, 3.892784, 2.1255], [4.0455, 2.335671, 0.0], [2.697, 1.557114, 2.1255], [0.0, 0.0, 4.251], [6.7425, 3.892784, 6.3765], [1.3485, 2.335671, 4.251], [5.394, 1.557114, 6.3765], [2.697, 0.0, 4.251], [4.0455, 3.892784, 6.3765], [4.0455, 2.335671, 4.251], [2.697, 1.557114, 6.3765], [0.0, 0.0, 8.502], [6.7425, 3.892784, 10.6275], [1.3485, 2.335671, 8.502], [5.394, 1.557114, 10.6275], [2.697, 0.0, 8.502], [4.0455, 3.892784, 10.6275], [4.0455, 2.335671, 8.502], [2.697, 1.557114, 10.6275]]}, "relaxed_by_dft_angstrom": {"symbols": ["Ni", "Ru", "Ru", "Ru", "Ru", "Ru", "Ru", "Ru", "Ru", "Ru", "Ru", "Ru", "Ru", "Ru", "Ru", "Ru", "Ru", "Ru", "Ru", "Ru", "Ru", "Ru", "Ru", "Ru"], "cell": [[5.394, 0.0, 0.0], [2.697, 4.671341, 0.0], [0.0, 0.0, 12.753]], "positions": [[-0.0, 0.0, -0.0], [6.761031, 3.903483, 2.120393], [1.348501, 2.33567, -0.0], [5.394, 1.535717, 2.120393], [2.697, 1e-06, -0.0], [4.026969, 3.903483, 2.120393], [4.045499, 2.33567, -0.0], [2.697, 1.557114, 2.114252], [-0.0, 0.0, 4.252215], [6.741627, 3.89228, 6.3765], [1.344425, 2.338023, 4.23634], [5.394, 1.558122, 6.3765], [2.697, -0.004705, 4.23634], [4.046373, 3.89228, 6.3765], [4.049575, 2.338023, 4.23634], [2.697, 1.557114, 6.3765], [-0.0, 0.0, 8.500785], [6.761031, 3.903483, 10.632607], [1.344425, 2.338023, 8.51666], [5.394, 1.535717, 10.632607], [2.697, -0.004705, 8.51666], [4.026969, 3.903483, 10.632607], [4.049575, 2.338023, 8.51666], [2.697, 1.557114, 10.638748]]}}, {"cell": "close-packed stack, one Ni in layer 1 from a fault", "k_mesh": [17, 17, 6], "energy_eV": -141329.97424714264, "stress_GPa": [[0.6529, 0.0181, 0.0387], [0.0181, 0.6738, -0.0223], [0.0387, -0.0223, -4.5299]], "total_site_moment_bohr_magnetons": 0.0, "start_made_by": "the ideal lattice", "start_angstrom": {"symbols": ["Ni", "Ru", "Ru", "Ru", "Ru", "Ru", "Ru", "Ru", "Ru", "Ru", "Ru", "Ru", "Ru", "Ru", "Ru", "Ru", "Ru", "Ru", "Ru", "Ru", "Ru", "Ru", "Ru", "Ru"], "cell": [[5.394, 0.0, 0.0], [2.697, 4.671341, 0.0], [-1.3485, 0.778557, 12.753]], "positions": [[0.0, 0.0, 0.0], [6.7425, 3.892784, 2.1255], [1.3485, 2.335671, 0.0], [5.394, 1.557114, 2.1255], [2.697, 0.0, 0.0], [4.0455, 3.892784, 2.1255], [4.0455, 2.335671, 0.0], [2.697, 1.557114, 2.1255], [2.697, 4.671341, 4.251], [1.3485, 3.892784, 6.3765], [1.3485, 2.335671, 4.251], [0.0, 1.557114, 6.3765], [5.394, 4.671341, 4.251], [4.0455, 3.892784, 6.3765], [4.0455, 2.335671, 4.251], [2.697, 1.557114, 6.3765], [2.697, 4.671341, 8.502], [1.3485, 3.892784, 10.6275], [1.3485, 2.335671, 8.502], [0.0, 1.557114, 10.6275], [5.394, 4.671341, 8.502], [4.0455, 3.892784, 10.6275], [4.0455, 2.335671, 8.502], [2.697, 1.557114, 10.6275]]}, "relaxed_by_dft_angstrom": {"symbols": ["Ni", "Ru", "Ru", "Ru", "Ru", "Ru", "Ru", "Ru", "Ru", "Ru", "Ru", "Ru", "Ru", "Ru", "Ru", "Ru", "Ru", "Ru", "Ru", "Ru", "Ru", "Ru", "Ru", "Ru"], "cell": [[5.394, 0.0, 0.0], [2.697, 4.671341, 0.0], [-1.3485, 0.778557, 12.753]], "positions": [[0.00014, -8.1e-05, 0.024215], [6.759776, 3.90402, 2.143186], [1.339422, 2.340912, 0.039196], [5.392907, 1.536535, 2.143186], [2.694985, -0.010377, 0.037779], [4.027599, 3.903119, 2.146521], [4.05348, 2.342604, 0.037779], [2.697046, 1.557087, 2.141901], [2.697665, 4.670957, 4.245351], [1.348309, 3.891258, 6.379037], [1.342818, 2.338951, 4.244369], [0.001226, 1.558042, 6.379037], [5.393361, 4.664195, 4.240009], [4.046313, 3.892315, 6.383674], [4.051369, 2.339797, 4.240009], [2.696634, 1.557325, 6.359512], [2.694648, 4.672699, 8.474763], [1.346237, 3.889015, 10.600385], [1.348976, 2.335396, 8.511311], [0.002133, 1.560959, 10.600385], [5.397155, 4.673842, 8.480417], [4.050504, 3.889895, 10.601374], [4.044912, 2.331688, 8.480417], [2.694385, 1.558623, 10.596188]]}}, {"cell": "close-packed stack, one Ni in layer 2 from a fault", "k_mesh": [17, 17, 6], "energy_eV": -141329.84192524647, "stress_GPa": [[0.9578, 0.0176, 0.0166], [0.0176, 0.9781, -0.0096], [0.0166, -0.0096, -4.7997]], "total_site_moment_bohr_magnetons": 0.0, "start_made_by": "the ideal lattice", "start_angstrom": {"symbols": ["Ru", "Ni", "Ru", "Ru", "Ru", "Ru", "Ru", "Ru", "Ru", "Ru", "Ru", "Ru", "Ru", "Ru", "Ru", "Ru", "Ru", "Ru", "Ru", "Ru", "Ru", "Ru", "Ru", "Ru"], "cell": [[5.394, 0.0, 0.0], [2.697, 4.671341, 0.0], [-1.3485, 0.778557, 12.753]], "positions": [[0.0, 0.0, 0.0], [6.7425, 3.892784, 2.1255], [1.3485, 2.335671, 0.0], [5.394, 1.557114, 2.1255], [2.697, 0.0, 0.0], [4.0455, 3.892784, 2.1255], [4.0455, 2.335671, 0.0], [2.697, 1.557114, 2.1255], [2.697, 4.671341, 4.251], [1.3485, 3.892784, 6.3765], [1.3485, 2.335671, 4.251], [0.0, 1.557114, 6.3765], [5.394, 4.671341, 4.251], [4.0455, 3.892784, 6.3765], [4.0455, 2.335671, 4.251], [2.697, 1.557114, 6.3765], [2.697, 4.671341, 8.502], [1.3485, 3.892784, 10.6275], [1.3485, 2.335671, 8.502], [0.0, 1.557114, 10.6275], [5.394, 4.671341, 8.502], [4.0455, 3.892784, 10.6275], [4.0455, 2.335671, 8.502], [2.697, 1.557114, 10.6275]]}, "relaxed_by_dft_angstrom": {"symbols": ["Ru", "Ni", "Ru", "Ru", "Ru", "Ru", "Ru", "Ru", "Ru", "Ru", "Ru", "Ru", "Ru", "Ru", "Ru", "Ru", "Ru", "Ru", "Ru", "Ru", "Ru", "Ru", "Ru", "Ru"], "cell": [[5.394, 0.0, 0.0], [2.697, 4.671341, 0.0], [-1.3485, 0.778557, 12.753]], "positions": [[-0.007269, -0.00419, 0.037595], [6.740906, 3.893704, 2.152032], [1.348494, 2.344061, 0.037595], [5.395517, 1.556238, 2.154461], [2.702408, -0.003122, 0.036622], [4.04648, 3.895448, 2.151811], [4.048329, 2.334037, 0.05468], [2.695184, 1.554933, 2.151811], [2.679262, 4.660063, 4.247854], [1.348527, 3.892769, 6.365659], [1.349398, 2.356671, 4.247854], [0.00312, 1.555313, 6.367206], [5.4124, 4.660718, 4.257803], [4.045247, 3.896991, 6.362666], [4.045853, 2.335467, 4.238197], [2.693231, 1.555229, 6.362666], [2.69838, 4.672746, 8.471972], [1.342197, 3.896424, 10.582695], [1.347974, 2.333773, 8.471972], [0.001605, 1.556187, 10.662691], [5.393305, 4.671742, 8.477722], [4.050202, 3.897585, 10.590048], [4.046057, 2.335349, 8.456339], [2.695194, 1.550642, 10.590048]]}}, {"cell": "close-packed stack, one Ni in layer 3 from a fault", "k_mesh": [17, 17, 6], "energy_eV": -141329.77420544674, "stress_GPa": [[0.6091, 0.0014, -0.0009], [0.0014, 0.6108, 0.0005], [-0.0009, 0.0005, -4.5056]], "total_site_moment_bohr_magnetons": 0.0, "start_made_by": "the ideal lattice", "start_angstrom": {"symbols": ["Ru", "Ru", "Ru", "Ru", "Ru", "Ru", "Ru", "Ru", "Ni", "Ru", "Ru", "Ru", "Ru", "Ru", "Ru", "Ru", "Ru", "Ru", "Ru", "Ru", "Ru", "Ru", "Ru", "Ru"], "cell": [[5.394, 0.0, 0.0], [2.697, 4.671341, 0.0], [-1.3485, 0.778557, 12.753]], "positions": [[0.0, 0.0, 0.0], [6.7425, 3.892784, 2.1255], [1.3485, 2.335671, 0.0], [5.394, 1.557114, 2.1255], [2.697, 0.0, 0.0], [4.0455, 3.892784, 2.1255], [4.0455, 2.335671, 0.0], [2.697, 1.557114, 2.1255], [2.697, 4.671341, 4.251], [1.3485, 3.892784, 6.3765], [1.3485, 2.335671, 4.251], [0.0, 1.557114, 6.3765], [5.394, 4.671341, 4.251], [4.0455, 3.892784, 6.3765], [4.0455, 2.335671, 4.251], [2.697, 1.557114, 6.3765], [2.697, 4.671341, 8.502], [1.3485, 3.892784, 10.6275], [1.3485, 2.335671, 8.502], [0.0, 1.557114, 10.6275], [5.394, 4.671341, 8.502], [4.0455, 3.892784, 10.6275], [4.0455, 2.335671, 8.502], [2.697, 1.557114, 10.6275]]}, "relaxed_by_dft_angstrom": {"symbols": ["Ru", "Ru", "Ru", "Ru", "Ru", "Ru", "Ru", "Ru", "Ni", "Ru", "Ru", "Ru", "Ru", "Ru", "Ru", "Ru", "Ru", "Ru", "Ru", "Ru", "Ru", "Ru", "Ru", "Ru"], "cell": [[5.394, 0.0, 0.0], [2.697, 4.671341, 0.0], [-1.3485, 0.778557, 12.753]], "positions": [[0.0016, -0.000923, 0.031434], [6.768142, 3.909762, 2.162989], [1.329731, 2.346507, 0.058145], [5.392118, 1.526418, 2.162989], [2.69458, -0.022553, 0.054694], [4.019166, 3.907988, 2.160507], [4.063822, 2.349043, 0.054694], [2.698059, 1.556502, 2.167403], [2.698677, 4.670373, 4.26117], [1.367401, 3.905226, 6.368123], [1.347442, 2.336282, 4.249675], [-0.001324, 1.534524, 6.368123], [5.392998, 4.670052, 4.249133], [4.027495, 3.90318, 6.371757], [4.046116, 2.337183, 4.249133], [2.698535, 1.556228, 6.362849], [2.696127, 4.671845, 8.475101], [1.345164, 3.874493, 10.589517], [1.345633, 2.337326, 8.456006], [0.014173, 1.569149, 10.589517], [5.394837, 4.668415, 8.460285], [4.048358, 3.891134, 10.59716], [4.048453, 2.336409, 8.460285], [2.684699, 1.564216, 10.569309]]}}], "run_times": ["r²SCAN lattice constants in the DFT code (2 atoms): 54 s on 16 vCPUs (Intel Xeon).", "r²SCAN equation of state in the DFT code (2 atoms): 19 s on 16 vCPUs (AMD EPYC).", "vibrations with the learned potential PET-OMat (96 atoms): 56 s on 16 vCPUs (AMD EPYC).", "search for sites, and vibrations, with the learned potential PET-OMat (96 atoms): 72 s on 16 vCPUs (AMD EPYC).", "r²SCAN relaxation, 4 runs (24 to 96 atoms): 39 to 344 s each on 16 vCPUs (AMD EPYC, Intel Xeon).", "r²SCAN relaxation, 4 runs (24 atoms): 171 to 608 s each on 60 vCPUs (AMD EPYC).", "search for states of lower symmetry with the learned potential PET-OMat (24 atoms): 18 s on 16 vCPUs (AMD EPYC)."]}